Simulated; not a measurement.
{"formula": "LuFe2O4", "space_group": "R-3m", "property": "relaxed structure and ground state", "method": {"name": "revPBE", "program": "dft", "in_general": "The crystal is relaxed with density functional theory in a plane-wave PAW code, using revPBE, a GGA functional, with spin. DFT starts from a learned potential's guess (PET-MAD or PET-OMat) where that lies near the starting structure, and from the starting structure too where the guess goes far. A few collinear magnetic orders are tried wherever a moment survives, and the relaxation keeps the starting symmetry unless such an order lowers it. All this is at 0 K, for perfectly ordered crystals, without zero-point energy, spin–orbit coupling, a Hubbard U or long-range dispersion forces.", "caveats": ["The ground state's runs didn't search the filling of the open d or f shell, so a state of lower energy, perhaps with a gap, may have been missed."]}, "caution": "Some of these results are doubtful; see the notes after them.", "structure": {"cell": {"a": 3.454, "c": 25.539}, "sites": [["Lu", "3a", 0, 0, 0], ["Fe", "6c", 0, 0, 0.2131], ["O", "6c", 0, 0, 0.1272], ["O", "6c", 0, 0, 0.2916]], "relaxed_in": "revPBE", "starting_structure": "a calculated one from the Materials Project", "before_relaxation": {"space_group": "R-3m", "cell": {"a": 3.471, "c": 25.368}, "sites": [["Lu", "3a", 0, 0, 0], ["Fe", "6c", 0, 0, 0.2143], ["O", "6c", 0, 0, 0.1284], ["O", "6c", 0, 0, 0.293]]}}, "values": {"volume_Å3_per_atom": 12.56, "density_g_per_cm3": 6.62, "formation_energy_eV_per_atom": -1.875, "band_gap_eV": 0.0, "magnetic_order": "antiferromagnetic", "net_spin_moment_μB_per_formula_unit": 0.0, "largest_atomic_spin_moment_μB": 3.4}, "notes_on_the_results": {"notes": ["Relaxed LuFe₂O₄: space group R-3m, 7 atoms in the primitive cell, 12.56 Å³ per atom, 6.62 g/cm³", "Neighbours: Lu has 6 O at 2.26 Å [LuO₆ octahedron, angles 80 to 100°]. Fe has 5 O (4 at 2.00 and 1 at 2.19 Å) [FeO₅ trigonal bipyramid]. O1 has 4 Fe (3 at 2.00 and 1 at 2.19 Å). O2 has 1 Fe at 2.00 Å and 3 Lu at 2.26 Å. The shortest Fe–Fe distance is 3.10 Å, Lu–Lu 3.45 Å and Lu–Fe 3.66 Å.", "Formation energy: −1.875 eV per atom, from hcp Lu (space group P6_3/mmc), ferromagnetic bcc Fe (space group Im-3m) and O₂ molecules.", "Magnetism: undecided, since the states that were compared may fill their orbitals differently. The results here are for the one that ends lowest, which is antiferromagnetic, with no net moment. Spins are opposed in 1/3 of the Fe–Fe pairs at 3.10 Å and in 2/3 at 3.45 Å. The spins form alternating (012) layers, 2.9 Å apart. The moments within atomic spheres, whose radii are about 0.4 of each atom's shortest bond and so grow with it, are Fe ±3.40, O1 ±0.13, O2 ±0.09 μB.", "This is the lowest state found from 11 collinear starts. On the structure relaxed from parallel spins, rougher runs with fewer k-points give the states these energies in meV per Fe, by the share of Fe–Fe pairs that are opposed: 1/3 at 3.11 Å, 2/3 at 4.67 Å and 2/3 at 6.42 Å, −109; 1/3 at 3.11 Å, 2/3 at 4.67 Å and 1/3 at 6.42 Å, −108; this order (1/3 at 3.11 Å, all at 4.67 Å and 1/3 at 6.42 Å), −106; 1/3 at 3.11 Å, all at 4.67 Å and 2/3 at 6.42 Å, −105; parallel, 0; all at 3.11 Å, all at 4.67 Å and all at 6.42 Å, +33. With each relaxed and with the full k-points, this state lies 130 meV per Fe below parallel spins. The order that is lowest in the list ends 5.0 meV per Fe above this one. The list leaves out further states, from −70 up.", "This order drops a symmetry axis through the Fe ions, whose partly filled d level can then take a filling of its orbitals that parallel spins may have missed. So its difference from parallel spins may not be a coupling of the spins and isn't counted as one, and the order is in doubt.", "This order strains the crystal by up to 0.8% and shifts atoms by up to 0.09 Å, which is averaged out in the structure above. Before that averaging, Fe has 5 O (1 at 1.99, 3 at 2.01 and 1 at 2.20 Å).", "Band gap (revPBE): none, as the valence and conduction bands overlap, by at least 0.13 eV. The density of states at the Fermi level, averaged over about 0.1 eV, is 0.23 per eV per atom."], "on_the_method": {"caveats": ["This order drops a symmetry axis through the Fe ions, whose partly filled d level can then take a filling of its orbitals that parallel spins may have missed. So its difference from parallel spins may not be a coupling of the spins and isn't counted as one, and the order is in doubt."]}}, "run_times": {"this_calculation": ["revPBE single point, 15 runs: from 5 s (7 atoms, 121 k-points, spin-polarised) to 20 s (14 atoms, 196 k-points, spin-polarised, light settings) on 4 vCPUs, summing to 2.7 min.", "revPBE single point, 4 runs (spin-polarised): from 7 s (28 atoms, 108 k-points, light settings) to 20 s (28 atoms, 288 k-points) on 16 vCPUs, summing to 53 s.", "revPBE relaxation, 3 runs (spin-polarised): from 6 s (7 atoms, 578 k-points, 7 steps) to 11 s (28 atoms, 60 k-points, 6 steps) on 16 vCPUs (AMD EPYC), summing to 28 s.", "revPBE single point with band energies, 2 runs (14 atoms, 576 k-points, spin-polarised): 11 s (bands at 45 k-points) and 22 s (bands at 351 k-points) on 16 vCPUs (AMD EPYC).", "Together these used 41 vCPU-minutes."]}}